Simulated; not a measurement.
{"formula": "Na2Mn3Cl8", "space_group": "R-3m", "property": "effective masses", "method": {"name": "r²SCAN+U without spin–orbit coupling or phonons, as the bare bands' conductivity masses, averaged over each edge's carriers at 300 K", "program": "The DFT code and BoltzTraP2 26.3.1"}, "notes": ["A carrier's mass is the harmonic mean over directions.", "The distance to the next band is the least at one k-point, among the states within 0.1 eV of the edge.", "The moments are held in their order, which a real crystal may have lost at 300 K. Another order, even of nearly the same energy, can halve or double a heavy mass.", "Values are capped at 50 mₑ. A heavier mass is only rough, and the interpolation's noise can make it far too light.", "These masses can depend strongly on the U, and with the same U two codes differed by a quarter in one of our tests. Real carriers in such a crystal may hop as small polarons, which are left out.", "The remaining notes are on the crystal's structure and ground state.", "In our tests on five chlorides and bromides, the gap in r²SCAN with a U was up to 1.5 eV too narrow.", "r²SCAN+U can choose the wrong magnetic order, or give one to a crystal that really has none."], "caution": "Some of these results are doubtful; see the notes after them.", "values": {"electron_mass_mₑ": 3.0, "electron_masses_by_direction_mₑ": {"in the ab plane": 2.0, "along c": "over 50"}, "electron_density_of_states_mass_mₑ": 6.2, "effective_density_of_conduction_states_at_300_K_per_cm3": 3.9e+20, "distance_to_the_next_conduction_band_of_its_spin_eV": 0.0, "hole_mass_mₑ": 3.7, "hole_masses_by_direction_mₑ": {"in the ab plane": 2.5, "along c": "over 50"}, "hole_density_of_states_mass_mₑ": 5.6, "effective_density_of_valence_states_at_300_K_per_cm3": 3.3e+20, "distance_to_the_next_valence_band_of_its_spin_eV": 0.0}, "structure": {"cell": {"a": 7.46, "c": 19.616}, "sites": [["Na", "6c", 0, 0, 0.3418], ["Mn", "9d", 0.5, 0, 0.5], ["Cl", "6c", 0, 0, 0.0952], ["Cl", "18h", 0.1585, 0.8415, 0.2399]], "relaxed_in": "r²SCAN+U (U = 1.7 eV on Mn)", "starting_structure": "a measured one from the Crystallography Open Database"}, "ground_state": {"method": "r²SCAN+U", "program": "dft", "energy_above_hull_meV_per_atom": 1, "magnetic_order": "antiferromagnetic", "kind_of_order_is_decided_in_this_method": false}, "notes_on_the_results": {"notes": ["Electrons: 1.99 mₑ in the ab plane and 2600 along c, with a harmonic mean of 2.99. Their density-of-states mass, with all bands and valleys, is 6.24 mₑ. Two bands of one spin meet at the edge.", "Holes: 2.46 mₑ in the ab plane and 11000 along c, with a harmonic mean of 3.68. Their density-of-states mass, with all bands and valleys, is 5.57 mₑ. At the edge's own wavevector, the next band of its spin lies 0.04 eV lower. Among the states within 0.1 eV of the edge, that vertical distance falls to zero.", "The magnetic cell is twice as large as the crystal's primitive cell. That folds the bands, so the next band can be the same one, brought from another wavevector.", "The remaining notes are on the crystal's structure and ground state.", "The magnetic order is undecided, since the lowest states are too close to rank with confidence.", "The gap depends on the order: in r²SCAN+U and on the same k-points, another state, with a net moment of 15.0 μB per formula unit, has a gap that is 0.06 eV narrower."], "on_the_method": {"known_error": "We have no test on magnets or on bands as narrow as its holes', whose masses depend strongly on the functional and the U, and whose real carriers often hop as small polarons."}}, "run_times": {"this_property": ["r²SCAN+U single point with band energies, 8 runs (26 atoms, 64 k-points, spin-polarised): from 9 s (bands at 1 k-point) to 88 s (bands at 219 k-points) on 16 vCPUs (AMD EPYC), summing to 7.5 min.", "BoltzTraP2, band interpolation and Boltzmann transport (26 atoms, 20 bands, 317 irreducible k-points): 6 s on 4 vCPUs (Intel Xeon).", "Together these used 2.0 vCPU-hours."]}}